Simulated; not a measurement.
{"title": "Ligand's removal by a hydrogen atom, on β-Si₃N₄(0001) with 6.0 NH₂ and 6.0 NH per nm²: first Si₂Cl₆ binds at N–H and loses Cl as HCl; and in this step an H atom takes the grafted group's Cl, as HCl", "sort": "ligand's removal by a hydrogen atom", "process": "Steps of this sort occur in a plasma's half-cycle of atomic layer deposition. These molecules and this surface are one of many combinations that were calculated for comparison, and need not be a working process.", "equation": "N–Si(SiCl₃)Cl₂* + H → N–Si(SiCl₃)Cl* + HCl", "notation": "A star marks what is bound to the surface. The atoms before a grafted atom count the surface's hydrogens that its ligands have taken, and it may be bonded to more. SiCl₃ is trichlorosilyl.", "surface": "β-Si₃N₄(0001) with 6.0 NH₂ and 6.0 NH per nm², carrying the product of N–H* + Si₂Cl₆ → N–Si(SiCl₃)Cl₂* + HCl. Its Si atom is bonded to one NH of the face's own", "molecules": ["Si₂Cl₆, hexachlorodisilane (HCDS)", "H, hydrogen atom", "HCl, hydrogen chloride"], "series": [{"series": "on several surfaces: first Si₂Cl₆ binds at X–H and loses Cl as HCl; and in this step an H atom takes the grafted group's Cl, as HCl", "what_changes": "the surface", "here": "β-Si₃N₄(0001) with 6.0 NH₂ and 6.0 NH per nm²"}, {"series": "on β-Si₃N₄(0001) with 6.0 NH₂ and 6.0 NH per nm²: first a precursor of Si binds at N–H and loses Cl as HCl; and in this step an H atom takes the grafted group's Cl, as HCl", "what_changes": "the rest of the precursor", "here": "Si₂Cl₆"}], "method": {"slab": "The slab was cut from the bulk crystal, with five atomic planes. Its lowest layers are held at the bulk's places, and their cut bonds are capped with H. Its top was annealed with the learned potential PET-MAD-S 1.6, and r²SCAN+rVV10 then chose among several forms. The cell has r²SCAN+rVV10's own lattice constants. The crystal's own narrow channels run straight through the slab, to its held back. For this record DFT relaxed all but the 60 held atoms of the slab's 165 (Si₄₇N₆₉H₄₄Cl₅), in a periodic cell of 13.16 by 13.16 Å at 120° (1.50 nm²) that is 25 Å high.", "dft": "Plane-wave PAW DFT in our DFT code, with a cutoff of 510 eV (around which the plane waves fade out), the Γ point alone, Gaussian smearing of 0.01 eV and a dipole correction. Each gas is one molecule in a box, at the same cutoff. Structures were converged on r²SCAN+rVV10's own forces, to 0.03 eV/Å unless a doubt says otherwise, by our optimiser, in which a learned potential only chooses the next point. Each energy is then a single point with a search for lower electronic states, magnetic ones included. The values in HSE06-D3(BJ), rev-vdW-DF2, RPBE and ωB97M-V are such single points on r²SCAN+rVV10's structures, and not those methods' own minima or saddles. RPBE has no dispersion term, so can put a state that dispersion binds, as it does a large adsorbed molecule, far too high. The values on a finer k-mesh are single points on the same structures. VASP 6.6.1 repeated r²SCAN+rVV10's single points, with its own PAW datasets and a cutoff of 600 eV.", "search": "The radical was set down by rule at the 2 most open sites, and the path was sought in DFT from there, with no wider search. Each saddle has a negative curvature in DFT, and was followed down on both sides. Another path, or another reaction altogether, may exist.", "clusters": "A value “on a cluster” is the slab's in ωB97M-V, plus the named method's less ωB97M-V's on H6Cl2NSi2, which is cut from each structure around the reacting atoms, with H on its 4 cut bonds. A gas is its own cluster. Those runs are our DFT code's, all-electron and scalar-relativistic, with the functionals in x2c-TZVPPall with added diffuse functions, and with no counterpoise correction. CCSD(T) is on restricted Hartree–Fock orbitals, with a frozen core and frozen natural orbitals, in x2c-TZVPPall, and MP2 adds the step to x2c-QZVPPall with diffuse functions, without extrapolating. Whatever the cluster leaves out, such as most of a molecule's binding by dispersion, stays the hybrid's. As a test of the cut, the change from r²SCAN+rVV10 to ωB97M-V in the barrier differs by 0.11 eV between cluster and slab, or 20% of that value.", "zero_point_terms": "They are harmonic, from the vibrations of 7 atoms at and around the reacting bonds, with all the others held. Each is for r²SCAN+rVV10's own states, and needn't suit a method whose value is between others.", "warnings": "The optimiser's points go through the program's interface for dynamics, which can warn of a trajectory's energy whenever the search jumps to an unrelated structure. A real change of electronic state at a given structure shows against its single point, and is then listed as a doubt."}, "known_errors": ["This sort of step hasn't been checked against measurements. Where 17 of our saddles' energies from the gas were set against experiments, mostly for small molecules on silicon and metals, r²SCAN+rVV10 was off by 0.38 eV on average (70% of their mean size), and too low in 16. On the same structures the error was 0.30 eV (55%) in rev-vdW-DF2, 0.28 eV (51%) in RPBE.", "On our structures, mostly of non-metals, VASP's single points repeated 133 of r²SCAN+rVV10's barriers to 0.008 eV on average (1% of their mean size), and 159 reaction energies to 0.012 eV (1%). A finer k-mesh moved such values by under 0.01 eV on average (under 1%), and by 0.17 eV at most.", "Energies are electronic ones, extrapolated to no smearing, with no zero-point, thermal or entropy terms and no spin–orbit coupling. They hold for this slab and coverage, and the slab's size wasn't varied for this case."], "reacting_bonds": {"site_and_mechanism": "at the ligand's Cl", "bonds_to_form": ["H166–Cl164"], "bonds_to_break": ["Si159–Cl164"]}, "outcome": "One saddle was found on the path.", "values": [{"quantity": "barrier", "definition": "The energy of the saddle less that of the path's start. That minimum lies above the reactants apart in ωB97M-V, so there the rise from the gas is larger.", "eV": {"r²SCAN+rVV10": 0.52, "CCSD(T) on a cluster": 0.77, "HSE06-D3(BJ)": 0.59, "rev-vdW-DF2": 0.34, "RPBE": 0.27, "ωB97M-V": 0.76, "r²SCAN+rVV10 on a finer k-mesh": 0.52, "r²SCAN+rVV10 in VASP": 0.53}, "agreement": "The slab's 4 methods with dispersion span 0.42 eV, or 81% of r²SCAN+rVV10's value.", "zero_point_term_to_add_eV": {"r²SCAN+rVV10": 0.02}}, {"quantity": "saddle's energy from the gas", "definition": "The energy of the saddle less that of the reactants apart. It's negative where the saddle lies below the gas's level.", "eV": {"r²SCAN+rVV10": 0.41, "CCSD(T) on a cluster": 0.8, "HSE06-D3(BJ)": 0.57, "rev-vdW-DF2": 0.22, "RPBE": 0.38, "ωB97M-V": 0.81, "r²SCAN+rVV10 on a finer k-mesh": 0.41, "r²SCAN+rVV10 in VASP": 0.41}, "agreement": "The slab's 4 methods with dispersion agree on the sign, and span 0.59 eV, or 144% of r²SCAN+rVV10's value. RPBE, without dispersion, has the same sign as r²SCAN+rVV10.", "zero_point_term_to_add_eV": {"r²SCAN+rVV10": 0.06}}, {"quantity": "reverse barrier", "definition": "The energy of the saddle less that of the path's end.", "eV": {"r²SCAN+rVV10": 0.47, "CCSD(T) on a cluster": 0.78, "HSE06-D3(BJ)": 0.61, "rev-vdW-DF2": 0.49, "RPBE": 0.7, "ωB97M-V": 0.74, "r²SCAN+rVV10 on a finer k-mesh": 0.47, "r²SCAN+rVV10 in VASP": 0.48}, "agreement": "The slab's 4 methods with dispersion span 0.27 eV, or 57% of r²SCAN+rVV10's value.", "zero_point_term_to_add_eV": {"r²SCAN+rVV10": -0.09}}, {"quantity": "largest rise", "definition": "Each method's own largest rise from one state to a later one, between the reactants and the products, among the states that it calculated. In r²SCAN+rVV10 it's from the path's start to the saddle.", "eV": {"r²SCAN+rVV10": 0.52, "CCSD(T) on a cluster": 0.8, "HSE06-D3(BJ)": 0.59, "rev-vdW-DF2": 0.34, "RPBE": 0.38, "ωB97M-V": 0.81, "r²SCAN+rVV10 on a finer k-mesh": 0.52, "r²SCAN+rVV10 in VASP": 0.53}, "agreement": "The slab's 4 methods with dispersion span 0.47 eV, or 90% of r²SCAN+rVV10's value.", "zero_point_term_to_add_eV": {"r²SCAN+rVV10": 0.02}}, {"quantity": "adsorption energy", "definition": "The energy of the path's start less that of the reactants apart. It's negative where the gas binds, before it reacts. That state is only where the aimed path led, and no other place was searched.", "eV": {"r²SCAN+rVV10": -0.11, "CCSD(T) on a cluster": 0.03, "HSE06-D3(BJ)": -0.03, "rev-vdW-DF2": -0.12, "RPBE": 0.11, "ωB97M-V": 0.04, "r²SCAN+rVV10 on a finer k-mesh": -0.11, "r²SCAN+rVV10 in VASP": -0.12}, "agreement": "The slab's 4 methods with dispersion disagree on the sign, and span 0.16 eV, or 145% of r²SCAN+rVV10's value. RPBE, without dispersion, has the opposite sign to r²SCAN+rVV10.", "zero_point_term_to_add_eV": {"r²SCAN+rVV10": 0.04}}, {"quantity": "reaction energy", "definition": "The energy of the products apart less that of the reactants apart. It's negative where the step releases energy. The surface after was relaxed from this path's end, and may not be in its lowest form.", "eV": {"r²SCAN+rVV10": 0.1, "CCSD(T) on a cluster": 0.17, "HSE06-D3(BJ)": 0.13, "rev-vdW-DF2": -0.13, "RPBE": -0.38, "ωB97M-V": 0.22, "r²SCAN+rVV10 on a finer k-mesh": 0.1, "r²SCAN+rVV10 in VASP": 0.09}, "agreement": "The slab's 4 methods with dispersion disagree on the sign, and span 0.35 eV. RPBE, without dispersion, has the opposite sign to r²SCAN+rVV10.", "zero_point_term_to_add_eV": {"r²SCAN+rVV10": 0.13}}, {"quantity": "reaction energy before anything leaves", "definition": "The energy of the path's end less that of the reactants apart.", "eV": {"r²SCAN+rVV10": -0.06, "CCSD(T) on a cluster": 0.02, "HSE06-D3(BJ)": -0.04, "rev-vdW-DF2": -0.26, "RPBE": -0.33, "ωB97M-V": 0.07, "r²SCAN+rVV10 on a finer k-mesh": -0.06, "r²SCAN+rVV10 in VASP": -0.06}, "agreement": "The slab's 4 methods with dispersion disagree on the sign, and span 0.33 eV. RPBE, without dispersion, has the same sign as r²SCAN+rVV10.", "zero_point_term_to_add_eV": {"r²SCAN+rVV10": 0.15}}, {"quantity": "desorption energy of what leaves", "definition": "The energy of the products apart less that of the path's end. It includes the surface's relaxation afterwards, and no barrier to it was searched for.", "eV": {"r²SCAN+rVV10": 0.15, "CCSD(T) on a cluster": 0.15, "HSE06-D3(BJ)": 0.17, "rev-vdW-DF2": 0.14, "RPBE": -0.06, "ωB97M-V": 0.15, "r²SCAN+rVV10 on a finer k-mesh": 0.15, "r²SCAN+rVV10 in VASP": 0.16}, "agreement": "The slab's 4 methods with dispersion agree on the sign, and span 0.03 eV, or 20% of r²SCAN+rVV10's value. RPBE, without dispersion, has the opposite sign to r²SCAN+rVV10.", "zero_point_term_to_add_eV": {"r²SCAN+rVV10": -0.02}}], "rate_constants": {"about": "log₁₀ of rates in s⁻¹ over one saddle at one site, by harmonic transition-state theory. Each takes its method's energies, and r²SCAN+rVV10's quantum vibrations of the atoms that the zero-point terms cover, with those under 50 cm⁻¹ raised to that. The spread is that of the methods with dispersion. It isn't the whole error, since tunnelling, other paths, anharmonic motion and the other atoms' entropy are left out. None is given where a barrier is too low for the theory, or from a molecule that the method binds by under 3kT. They haven't been checked against measurements, and aren't rates of growth or etching.", "tables": [{"of": "From the gas over the saddle. It's for a free site and an ideal gas at 1 Torr, and holds while adsorbed molecules mostly desorb again. None is given where they would mostly fill the site.", "rates": [{"celsius": 100, "log10_per_second": {"r²SCAN+rVV10": -0.7, "CCSD(T) on a cluster": -6.0, "HSE06-D3(BJ)": -2.8, "rev-vdW-DF2": 1.9, "RPBE": -0.2, "ωB97M-V": -6.0}, "spread_in_decades": 7.9}, {"celsius": 200, "log10_per_second": {"r²SCAN+rVV10": 0.6, "CCSD(T) on a cluster": -3.6, "HSE06-D3(BJ)": -1.1, "rev-vdW-DF2": 2.6, "RPBE": 1.0, "ωB97M-V": -3.6}, "spread_in_decades": 6.2}, {"celsius": 300, "log10_per_second": {"r²SCAN+rVV10": 1.4, "CCSD(T) on a cluster": -2.0, "HSE06-D3(BJ)": 0.0, "rev-vdW-DF2": 3.1, "RPBE": 1.7, "ωB97M-V": -2.0}, "spread_in_decades": 5.1}, {"celsius": 400, "log10_per_second": {"r²SCAN+rVV10": 2.0, "CCSD(T) on a cluster": -0.9, "HSE06-D3(BJ)": 0.8, "rev-vdW-DF2": 3.4, "RPBE": 2.3, "ωB97M-V": -0.9}, "spread_in_decades": 4.3}]}, {"of": "Backwards from the path's end over the saddle. The molecule can desorb instead, so this doesn't rank gases by how readily they react.", "rates": [{"celsius": 100, "log10_per_second": {"r²SCAN+rVV10": 6.0, "CCSD(T) on a cluster": 1.8, "HSE06-D3(BJ)": 4.2, "rev-vdW-DF2": 5.8, "RPBE": null, "ωB97M-V": 2.4}, "spread_in_decades": 4.2}, {"celsius": 200, "log10_per_second": {"r²SCAN+rVV10": 7.0, "CCSD(T) on a cluster": 3.7, "HSE06-D3(BJ)": 5.6, "rev-vdW-DF2": null, "RPBE": null, "ωB97M-V": 4.2}}, {"celsius": 300, "log10_per_second": {"r²SCAN+rVV10": null, "CCSD(T) on a cluster": null, "HSE06-D3(BJ)": 6.5, "rev-vdW-DF2": null, "RPBE": null, "ωB97M-V": null}}]}]}, "notes": ["A separate search over sites and conformers found no product of this equation alone that lies more than 0.05 eV below this path's."], "states": {"about": "All of these are r²SCAN+rVV10's, unless a key names another method. An atom's number is its place in the cell, and a bonded neighbour is any atom within about 1.3 times the sum of the covalent radii, which at a saddle can be a mere contact. Energies count from the surface before the step, with any arriving gas far away. An imaginary wavenumber is from DFT's curvature along a direction that the optimiser's model gave, so its size is a lower limit. Stiff vibrations are the harmonic ones above 1300 cm⁻¹, of the atoms around the reacting bonds alone. Bader's charges are left out where their basins were doubtful, and on a slab with covalent bonds between like atoms, where their signs can mislead. Löwdin's are on another scale, and are too positive by the electrons that their orbitals miss, as their mean shows. Atoms' moments are Hirshfeld's. A slab's gap and edges are those of the whole thin slab at its k-points, surface states and underside included, so they aren't the material's own. Where a molecule has no bound empty level, its LUMO is a state of its box. The dipole is the whole cell's, and is positive where its positive end is on top.", "in_order": [{"state": "the surface before the step", "is": "a minimum", "lengths_Å": {"Si159–Cl164": 2.07}, "stiff_vibrations_per_cm": [3025], "bonded_neighbours_Å": {"Si159": "N134 1.67, Cl165 2.06, Cl164 2.07, Si161 2.34", "Cl164": "Si159 2.07"}, "loewdin_charges_e": {"Si159": 1.01, "Cl164": -0.25, "mean of all atoms": 0.05}, "gap_eV": {"r²SCAN+rVV10": 3.37, "HSE06-D3(BJ)": 4.21}, "band_edges_from_the_vacuum_eV": {"r²SCAN+rVV10": {"highest_filled": -4.98, "lowest_empty": -1.61}, "HSE06-D3(BJ)": {"highest_filled": -5.58, "lowest_empty": -1.36}}, "dipole_e_Å": 0.16}, {"state": "the arriving gas", "is": "an atom of H", "bonded_neighbours_Å": {"H166": "none"}, "bader_charges_e": {"H166": 0.0}, "loewdin_charges_e": {"H166": 0.0, "mean of all atoms": 0.0}, "moments_muB": {"molecule": 1.0, "H166": 1.0}}, {"state": "the path's start", "is": "a minimum", "energy_eV": -0.11, "lengths_Å": {"H166–Cl164": 3.33, "Si159–Cl164": 2.07}, "stiff_vibrations_per_cm": [3039], "bonded_neighbours_Å": {"Si159": "N134 1.67, Cl165 2.06, Cl164 2.07, Si161 2.34", "Cl164": "Si159 2.07", "H166": "none"}, "loewdin_charges_e": {"Si159": 1.01, "Cl164": -0.25, "H166": -0.02, "mean of all atoms": 0.05}, "moments_muB": {"cell": 1.0, "H166": 0.8}, "gap_eV": {"r²SCAN+rVV10": 1.78, "HSE06-D3(BJ)": 3.34}, "dipole_e_Å": 0.13}, {"state": "the saddle", "is": "a saddle", "energy_eV": 0.41, "lengths_Å": {"H166–Cl164": 1.51, "Si159–Cl164": 2.37}, "angles_deg": {"Si159–Cl164–H166": 171}, "imaginary_wavenumber_per_cm": 343, "stiff_vibrations_per_cm": [2976], "bonded_neighbours_Å": {"Si159": "N134 1.67, Cl165 2.07, Cl164 2.37, Si161 2.35", "Cl164": "H166 1.51, Si159 2.37", "H166": "Cl164 1.51"}, "bader_charges_e": {"Si159": 2.14, "Cl164": -0.5, "H166": 0.09}, "loewdin_charges_e": {"Si159": 0.86, "Cl164": -0.18, "H166": 0.06, "mean of all atoms": 0.05}, "moments_muB": {"cell": 1.0, "H166": 0.36, "Si159": 0.23, "Cl164": 0.17}, "gap_eV": {"r²SCAN+rVV10": 1.77, "HSE06-D3(BJ)": 2.14}, "dipole_e_Å": 0.1}, {"state": "the path's end", "is": "a minimum", "energy_eV": -0.06, "lengths_Å": {"H166–Cl164": 1.28, "Si159–Cl164": 3.92}, "stiff_vibrations_per_cm": [2944, 3066], "bonded_neighbours_Å": {"Si159": "N134 1.69, Cl165 2.09, Si161 2.36", "Cl164": "H166 1.28", "H166": "Cl164 1.28"}, "bader_charges_e": {"Si159": 1.8, "Cl164": -0.3, "H166": 0.29}, "loewdin_charges_e": {"Si159": 0.67, "Cl164": -0.18, "H166": 0.28, "mean of all atoms": 0.05}, "moments_muB": {"cell": 1.0, "Si159": 0.54, "N134": 0.13}, "gap_eV": {"r²SCAN+rVV10": 1.56, "HSE06-D3(BJ)": 2.24}, "dipole_e_Å": 0.2}, {"state": "the surface after the step", "is": "a minimum", "stiff_vibrations_per_cm": [3074], "bonded_neighbours_Å": {"Si159": "N134 1.69, Cl165 2.09, Si161 2.36"}, "bader_charges_e": {"Si159": 1.79}, "loewdin_charges_e": {"Si159": 0.67, "mean of all atoms": 0.05}, "moments_muB": {"cell": 1.0, "Si159": 0.55, "N134": 0.13}, "gap_eV": {"r²SCAN+rVV10": 1.62, "HSE06-D3(BJ)": 2.27}, "band_edges_from_the_vacuum_eV": {"r²SCAN+rVV10": {"highest_filled": -5.02, "lowest_empty": -3.4}, "HSE06-D3(BJ)": {"highest_filled": -5.55, "lowest_empty": -3.28}}, "dipole_e_Å": 0.12}, {"state": "the leaving gas", "is": "a molecule of HCl", "lengths_Å": {"H166–Cl164": 1.28}, "stiff_vibrations_per_cm": [2973], "bonded_neighbours_Å": {"Cl164": "H166 1.28", "H166": "Cl164 1.28"}, "bader_charges_e": {"Cl164": -0.29, "H166": 0.29}, "loewdin_charges_e": {"Cl164": -0.19, "H166": 0.28, "mean of all atoms": 0.05}, "homo_lumo_gap_eV": {"r²SCAN+rVV10": 7.77, "HSE06-D3(BJ)": 8.29}}]}, "structures": {"about": "Positions in Å of the reacting groups and the atoms that hold them, with the vacuum along +z. The slab is periodic in its plane, so two bonded atoms may be printed a cell apart. The minima and saddles are r²SCAN+rVV10's.", "the path's start": "N134 1.91 8.86 14.43; Si159 2.20 9.09 16.06; Si161 1.38 7.44 17.50; Cl164 4.20 9.21 16.57; Cl165 1.36 10.80 16.84; H166 6.58 11.43 15.85", "the saddle": "N134 1.90 8.84 14.42; Si159 2.04 9.07 16.07; Si161 1.36 7.33 17.49; Cl164 4.23 9.68 16.74; Cl165 0.91 10.62 16.83; H166 5.60 10.25 17.03", "the path's end": "N134 1.92 8.88 14.42; Si159 2.53 9.12 15.97; Si161 1.61 7.58 17.51; Cl164 5.81 10.74 17.39; Cl165 1.97 10.95 16.80; H166 6.76 11.47 17.83"}, "run_times": ["search for the lowest product with the learned potential PET-MAD and D3(BJ), 2 runs (166 to 167 atoms): 244 to 724 s each on 16 vCPUs (AMD EPYC, Intel Xeon).", "first guesses at the step's saddles with the learned potential PET-MAD and D3(BJ) (167 atoms): 1,200 s on 16 vCPUs (AMD EPYC).", "relaxations with a learned potential, and not DFT (165 atoms): 40 s on one shared H100.", "checks of the proposed structures with the learned potential PET-MAD and D3(BJ) (167 atoms): 44 s on 8 vCPUs (AMD EPYC).", "r²SCAN+rVV10 relaxation in our DFT code, with the learned potential PET-MAD choosing the steps, 11 runs (159 to 165 atoms): 33 to 626 s each on 16 vCPUs (AMD EPYC, Intel Xeon).", "r²SCAN+rVV10 single point in our DFT code, with a search for lower electronic states, 15 runs (159 to 166 atoms): 45 to 419 s each on 16 vCPUs (AMD EPYC, Intel Xeon).", "r²SCAN+rVV10 relaxation of a molecule in our DFT code, with the learned potential PET-MAD choosing the steps, 3 runs (1 to 8 atoms): 21 to 64 s each on 8 vCPUs (AMD EPYC, Intel Xeon).", "r²SCAN+rVV10 single point of a molecule in our DFT code, with a search for lower electronic states, 5 runs (1 to 8 atoms): 29 to 51 s each on 8 vCPUs (AMD EPYC, Intel Xeon).", "r²SCAN+rVV10 search for saddles and their ends in our DFT code, with the learned potential PET-MAD choosing the steps (166 atoms): 2,333 s on 16 vCPUs (AMD EPYC 9755).", "rev-vdW-DF2 single point of a molecule in our DFT code, with a search for lower electronic states, 2 runs (1 to 2 atoms): 10 to 128 s each on 8 vCPUs (AMD EPYC, Intel Xeon).", "RPBE single point of a molecule in our DFT code, with a search for lower electronic states, 2 runs (1 to 2 atoms): 7 to 36 s each on 8 vCPUs (AMD EPYC, Intel Xeon).", "HSE06-D3(BJ) single point of a molecule in our DFT code, with a search for lower electronic states, 2 runs (1 to 2 atoms): 8 to 41 s each on 8 vCPUs (AMD EPYC, Intel Xeon).", "ωB97M-V single point of a molecule in our DFT code, with a search for lower electronic states, 2 runs (1 to 2 atoms): 18 to 214 s each on 8 vCPUs (AMD EPYC, Intel Xeon).", "rev-vdW-DF2 single point in our DFT code, with a search for lower electronic states (165 atoms): 100 s on 16 vCPUs (Intel Xeon).", "RPBE single point in our DFT code, with a search for lower electronic states (165 atoms): 36 s on 16 vCPUs (AMD EPYC).", "HSE06-D3(BJ) single point in our DFT code, with a search for lower electronic states (165 atoms): 18 s on one H100.", "ωB97M-V single point in our DFT code, with a search for lower electronic states (165 atoms): 31 s on one H100.", "rev-vdW-DF2 single points on 4 structures in our DFT code, with a search for lower electronic states (166 atoms): 959 s on 16 vCPUs (Intel Xeon).", "RPBE single points on 4 structures in our DFT code, with a search for lower electronic states (166 atoms): 190 s on 16 vCPUs (AMD EPYC).", "HSE06-D3(BJ) single points on 4 structures in our DFT code, with a search for lower electronic states (166 atoms): 760 s on 16 vCPUs (AMD EPYC).", "ωB97M-V single points on 4 structures in our DFT code, with a search for lower electronic states (166 atoms): 2,634 s on 16 vCPUs (AMD EPYC).", "r²SCAN+rVV10 single points on 4 structures in our DFT code, with a search for lower electronic states (166 atoms): 851 s on 16 vCPUs (AMD EPYC).", "r²SCAN+rVV10 force constants by finite differences in our DFT code, 5 runs (164 to 166 atoms): 373 to 1,575 s each on 16 vCPUs (AMD EPYC, Intel Xeon).", "r²SCAN+rVV10 force constants by finite differences in our DFT code, 2 runs (1 to 2 atoms): 24 to 201 s each on 8 vCPUs (AMD EPYC, Intel Xeon).", "single points of a molecule or a capped cluster in HSE06-D3(BJ), ωB97M-V, r²SCAN+rVV10, in a triple-zeta basis, in our DFT code, 7 runs (1 to 11 atoms): 3 to 12 s each on 8 vCPUs (AMD EPYC, Intel Xeon).", "CCSD(T) of a molecule or a capped cluster in a triple-zeta basis, with MP2 in a quadruple-zeta one, in our DFT code, 7 runs (1 to 11 atoms): 2 to 255 s each on 8 vCPUs (AMD EPYC, Intel Xeon)."]}